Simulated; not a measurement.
{"formula": "La4FeIn", "space_group": "Immm", "property": "Bader charges", "method": {"name": "r²SCAN, with Bader's analysis of the density", "program": "our DFT code", "known_error": "In our tests on over 100 crystals, our DFT code's and VASP's mean charges of an element differed by 0.01 e in the median, and by about 0.3 e at most, in perchlorates, where our DFT code's match a calculation with all the electrons."}, "notes": ["Sites are numbered by element in the order of the structure's list, and are given only where an element's atoms differ by 0.05 e or more.", "A Bader charge is not an oxidation state: in a salt it's usually smaller, and in an alloy it also counts how the atoms share the space.", "Our own script averages the atoms' charges, and gives any maximum of the density on a bond between two like atoms of a non-metal or metalloid to those atoms.", "Electrons between the atoms, as in an electride, count as an atom's unless the density has a maximum there.", "The remaining notes are on the crystal's structure and ground state.", "r²SCAN puts the magnetic metals Cr, Fe and Co too low in energy beside many of their compounds, so one that has been made can seem unstable, most of all where that element is among its competing phases.", "r²SCAN can give a metal moments that are too large, or that the real one lacks, and can choose the wrong order."], "structure": {"cell": {"a": 6.14, "b": 7.404, "c": 16.026}, "sites": [["La", "4g", 0, 0.2811, 0], ["La", "4i", 0, 0, 0.188], ["La", "8l", 0, 0.2369, 0.3802], ["Fe", "4e", 0.3093, 0, 0], ["In", "4j", 0.5, 0, 0.3048]], "relaxed_in": "r²SCAN", "starting_structure": "a guess, made by putting other elements into a known structure and scaling its cell"}, "values": {"mean_charges_e": {"La": 0.78, "Fe": -1.3, "In": -1.81}, "charges_of_unlike_sites_e": {"La1": 0.48, "La2": 0.93, "La3": 0.85}, "mean_basin_volumes_Å3": {"La": 29.0, "Fe": 22.7, "In": 43.3}}, "ground_state": {"method": "r²SCAN", "program": "our DFT code", "energy_above_hull_meV_per_atom": 79, "magnetic_order": "antiferromagnetic"}, "notes_on_the_results": {"notes": ["The remaining notes are on the crystal's structure and ground state.", "The crystal's relaxation began in space group C2/c with 12 atoms in the primitive cell, and ended within 0.03 Å of the higher symmetry of space group Immm."]}, "run_times": {"this_property": ["Our DFT code, r²SCAN single point with Bader charges (24 atoms, 120 k-points, spin-polarised): 6.3 min on 16 vCPUs (Intel Xeon)."]}}